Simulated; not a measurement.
{"formula": "NiPt2Ag", "space_group": "R3m", "property": "relaxed structure and formation energy", "method": {"name": "r²SCAN", "program": "our DFT code", "known_error": "On magnetic metals in our tests, it missed measured formation enthalpies by 0.08 eV per atom and volumes by 2% on average. Its competing phases and elements may have used any of our builds. Put on one zero, their energies agreed within 0.13 meV per atom in nine of ten, but about one magnetic run in fifty ended in another state."}, "notes": ["A learned potential took the relaxation's first steps, and DFT finished it. No distortion of lower symmetry was looked for, except any that an order of spins or orbitals brings, so the crystal may be unstable against one.", "The values with spin–orbit coupling rest on a further run, with no atom moved and the spins started along c. All the others leave it out. In our tests on six compounds, our DFT code and VASP differed by 0.01 eV per atom on average in the coupling's effect on the formation energy.", "The hull is built from a list of measured and predicted phases of these elements, in the same method. Most of those were relaxed by a learned potential and then loosely by DFT, which in a few left the potential's cell as it was.", "In our tests the cohesive energies of 22 transition metals missed by 0.4 eV per atom on average, and a compound carries its elements' errors in proportion.", "The states at the Fermi level are averaged over about 0.1 eV.", "A label such as Pt1 counts that element's sites, in the structure's order.", "The formation energy is relative to ferromagnetic fcc Ni, fcc Pt and fcc Ag.", "Our list of phases has no other structure of this formula, so none was compared.", "r²SCAN can give a metal moments that are too large, or that the real one lacks, and can choose the wrong order."], "values": {"formation_energy_eV_per_atom": -0.081, "energy_above_hull_meV_per_atom": 26, "cohesive_energy_eV_per_atom": 4.8, "band_gap_eV": 0.0, "states_at_fermi_level_per_eV_per_atom": 0.69, "unenhanced_sommerfeld_coefficient_mJ_per_K2_per_mol_of_atoms": 1.63, "density_g_per_cm3": 15.61, "volume_Å3_per_atom": 14.8, "magnetic_order": "ferromagnetic", "kind_of_order_is_decided_in_this_method": true, "net_moment_μB_per_formula_unit": 1.4, "formation_energy_with_spin_orbit_eV_per_atom": -0.067, "band_gap_with_spin_orbit_eV": 0.0, "states_at_fermi_level_with_spin_orbit_per_eV_per_atom": 0.71, "dimensions_of_bonding": 3, "is_polar": true, "nearest_neighbours_Å": {"Ni–Pt": 2.59, "Ag–Ag": 2.76}, "neighbours": {"Ni": "6 Pt at 2.59 Å and 6 Ni at 2.76 Å [cuboctahedron]", "Pt1": "3 Ni at 2.59 Å, 6 Pt at 2.76 Å and 3 Ag at 2.91 Å [cuboctahedron]", "Pt2": "3 Ni at 2.59 Å, 6 Pt at 2.76 Å and 3 Ag at 2.92 Å [anticuboctahedron]", "Ag": "6 Ag at 2.76 Å and 6 Pt (3 at 2.91 and 3 at 2.92 Å) [anticuboctahedron]"}, "lowest_mixture_of_other_formulas": [{"formula": "PtAg", "space_group": "R-3m", "share_of_atoms": 0.5, "formation_energy_eV_per_atom": -0.082, "structure_is_from": "the Materials Project"}, {"formula": "NiPt", "space_group": "P4/mmm", "share_of_atoms": 0.5, "formation_energy_eV_per_atom": -0.132, "structure_is_from": "the Materials Project"}], "energy_above_that_mixture_meV_per_atom": 26}, "structure": {"cell": {"a": 2.762, "c": 26.887}, "sites": [["Ni", "3a", 0, 0, 0], ["Pt", "3a", 0, 0, 0.4092], ["Pt", "3a", 0, 0, 0.5907], ["Ag", "3a", 0, 0, 0.8331]], "relaxed_in": "r²SCAN", "before_relaxation": {"source": "a calculated one from the Alexandria database", "space_group": "R3m", "cell": {"a": 2.779, "c": 27.209}, "sites": [["Ni", "3a", 0, 0, 0], ["Pt", "3a", 0, 0, 0.4093], ["Pt", "3a", 0, 0, 0.5904], ["Ag", "3a", 0, 0, 0.833]]}}, "run_times": {"relaxation_and_ground_state": ["The learned potential PET-OMat, first guess at the structure, which DFT may not use (4 atoms): 12 s on 4 vCPUs (Intel Xeon).", "Our DFT code, r²SCAN single point, 6 runs: from 6 s (4 atoms, 128 k-points, spin-polarised) to 43 s (4 atoms, 1,600 k-points, spin-polarised, light settings) on 4 vCPUs (Intel Xeon), summing to 2.0 min.", "Our DFT code, r²SCAN single point, 7 runs (spin-polarised): from 15 s (8 atoms, 392 k-points, light settings) to 88 s (16 atoms, 256 k-points, light settings) on 16 vCPUs (Intel Xeon), summing to 5.8 min.", "Our DFT code, r²SCAN relaxation (4 atoms, 784 k-points, spin-polarised, 5 steps): 39 s on 4 vCPUs (Intel Xeon).", "Our DFT code, r²SCAN relaxation, 4 runs (spin-polarised): from 27 s (4 atoms, 3,456 k-points, 5 steps) to 2.7 min (16 atoms, 1,156 k-points, 4 steps) on 16 vCPUs (Intel Xeon), summing to 4.7 min.", "Our DFT code, r²SCAN single point with band energies (4 atoms, 4,624 k-points, bands at 338 k-points, spin-polarised): 39 s on 16 vCPUs (Intel Xeon).", "Our DFT code, r²SCAN single point with density of states (4 atoms, 2,646 k-points, spin-polarised): 37 s on 16 vCPUs (Intel Xeon).", "Our DFT code, r²SCAN+SOC single point with density of states (4 atoms, 2,646 k-points): 66 s on 16 vCPUs (Intel Xeon).", "Together these used 3.6 vCPU-hours."]}}